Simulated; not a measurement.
{"fragment": "HCl", "formula": "HCl", "covered_by": "Cl*, 11 in the cell, or 9.9 a nm²", "face": "CoSi₂(111)", "about": "Part of a network of reactions for the thermal atomic layer deposition of CoSi2 on itself. The slab was cut from the crystal at rev-vdW-DF2's lattice (a = 5.349 Å), and is 10.7 Å thick, with its lowest 50% of atoms held and Si outermost. In rev-vdW-DF2 it had the lowest surface energy of 18 endings of 9 low-index faces that aren't polar, each in its smallest cell, at chemical potentials midway between those of the film's equilibria with its two neighbouring solids. In rev-vdW-DF2's tests of this slab with Cl, CO and an adatom, a finer k-mesh than the energies' moved an energy of adsorption by up to 0.02 eV (1.6%), a wider cell (where the site was the same) by 0.01 eV (1.2%), and more held layers by 0.09 eV (7.5%), where the percentages are of those energies' mean size.", "method": "Plane-wave PAW DFT in our DFT code. rev-vdW-DF2 made the structures and vibrations, from starts that learned potentials proposed, and r²SCAN+rVV10, optB88-vdW and RPBE are single points on those structures. optB88-vdW is close kin to rev-vdW-DF2, so their agreement shows little. RPBE has no dispersion, so it binds large fragments too weakly, to the slab and to each other. A star marks what is adsorbed. Energies are electronic, with no zero-point energy unless they say so. PET-MAD ran with D3 dispersion. The slab is Co36Si72, with its lowest 54 atoms held, in a cell of 1.12 nm² by 30 Å, with a dipole correction. Its k-mesh is 2×2 shifted for structures and 3×3 shifted for energies, which are extrapolated from a Gaussian smearing of 0.2 eV. Each energy had a search for lower electronic states. rev-vdW-DF2's also tested for a magnet, and the other methods have spin only where it found one. In a bond or a structure the slab's atoms are marked (s) and the layer's (l), and z is from the slab's highest atom under the layer alone. Atoms count as bonded within 1.22 times the sum of their covalent radii plus 0.1 Å, and hollows of different stacking aren't told apart. Wavenumbers are with the slab held still, so by the reduced mass the stretch of a bond to one of its atoms is too low, by up to about half where that atom is much the lighter. The layer is held still too, so the stretch of a heavy atom's bond to one of its light atoms can be several times too low. The layer's copies are spectators, and whatever the equation names is added to them. Every structure has that same count, which stay whole on the slab but are arranged anew, and its energy is taken against the layer alone, as its own search arranged it, which needn't be the lowest way. What is added can squeeze the spectators into the rest of a small cell, which can cost more than on a wide face at this coverage. Only a metal atom that is added, bare or in a complex, may bond to spectators, and not if one of its ligands is their like. Any other bond to one counts as another species, and so as another step. Whether such a layer would form, or last at a process's temperature, isn't tested here.", "the_layer_alone_in_rev-vdW-DF2": {"copies_by_their_bonds": {"Cl to 1 Si": 9, "Cl to 1 Co and 1 Si": 2}, "it_rebuilds_the_face": "It moves atoms of the slab by up to about 1.5 Å."}, "known_errors": ["Against 9 binding energies of H, O and small molecules on Ru, Rh and Ir, derived from measurements, the mean absolute error was 0.33 eV (29% of the mean size) in rev-vdW-DF2, 0.49 (43%) in r²SCAN+rVV10, 0.33 (29%) in optB88-vdW and 0.29 (25%) in RPBE. In rev-vdW-DF2, all of them were too strong. RPBE's error is mostly that of NH₃ and two alkanes, which it binds too weakly or not at all. In rev-vdW-DF2, 7 differences between them of over 0.2 eV (0.61 on average) were 25% off, and 100% had the right sign. So rev-vdW-DF2 missed our pass mark (0.2 eV and 25%, with differences under 50% off and 85% right in sign). Trends between faces are barely tested. No measured case had a halogen, a precursor or a large ligand, or was on Mo or a compound.", "That check is of clean faces. Among spectators only two values were checked, water's binding among O on Ru and CO's barrier to burning among O on Rh (with 0.44 of a layer, against the measured 0.5), and the mean absolute error was 0.18 eV (20% of the mean size) in rev-vdW-DF2, 0.33 (37%) in r²SCAN+rVV10, 0.18 (21%) in optB88-vdW and 0.27 (30%) in RPBE. These are too few for a pass.", "A lower arrangement may exist. A fragment that is no step's reactant has seldom had such a start.", "Of 161 random states and tops on covered faces, a search twice as long from another seed found one lower by over 0.1 eV for 29 (18%), by 1.12 eV at most, and only a higher one for 25. It found one for 1 of the 2 that had none.", "In 14 random cases with no spin in the narrower cells, VASP's r²SCAN+rVV10 gave the saddles' heights over their two ends within 0.008 eV of this program's on average (1.0% of their mean size), and 0.04 eV at worst."], "search": "The learned potential PET-MAD relaxed 121 starts, and then 64 changes to the lowest. Some were set aside, as a spectator rose out of contact with the slab (7 starts); it bonded to a spectator (2 starts); it broke up (1 start). Another learned potential relaxed the lowest again. DFT relaxed 6 of the proposed structures. The given state is from one that was taken from the path of a step.", "reaction": "HCl(g) → HCl*", "its_energy_eV": {"covered": {"rev-vdW-DF2": -0.24, "r²SCAN+rVV10": -0.26, "optB88-vdW": -0.29, "RPBE": 0.06, "range": "0.35 eV, 165% of their mean size (0.05 eV without RPBE)", "signs": "differ, but only by RPBE's"}, "clean": {"rev-vdW-DF2": -0.22, "r²SCAN+rVV10": -0.22, "optB88-vdW": -0.25, "RPBE": 0.0}}, "rise_from_the_clean_face_eV": {"rev-vdW-DF2": -0.01, "r²SCAN+rVV10": -0.04, "optB88-vdW": -0.03, "RPBE": 0.06, "range": "0.10 eV, of values near zero (0.03 eV without RPBE)", "signs": "differ, but only by RPBE's"}, "in_rev-vdW-DF2": {"bonded": "it lies clear of the slab", "bonded_on_the_clean_face": "no bond to the slab", "bonds_to_the_slab_Å": "none, and the nearest contact is 3.65 Å", "own_bonds_Å": {"Cl1–H2": 1.3}, "bader_charge_e": -0.02, "bader_charges_e": {"Cl1": -0.31, "H2": 0.29}, "work_function_eV": {"the_layer_alone": 5.76, "with_it": 5.99}, "wavenumbers_cm-1": "32 50 60 258 314 2697", "to_the_nearest_spectators_Å": ["H2–Cl(l) 2.44", "H2–Cl(l) 3.40", "Cl1–Cl(l) 3.56"], "structure_Å": "Cl1 0.00 0.00 3.98; H2 1.06 0.44 3.37; Cl(l) 3.05 1.32 2.27; Cl(l) 0.84 2.72 0.86; Cl(l) -1.97 1.44 1.38"}, "notes_on_the_results": {"doubts": ["HCl*, with the layer, moves an atom of the slab by about 1.22 Å, so it doesn't simply lie on the face as that was cut."]}, "run_times": ["a search for a fragment's layers with the learned potential PET-MAD (126 atoms): 2,509 s on 16 vCPUs (AMD EPYC).", "anneals by molecular dynamics, and relaxations with a learned potential, and not DFT (119 atoms): 93 s on one shared H100.", "relaxations with a learned potential, and not DFT, 2 runs (119 to 121 atoms): 1 to 2 s each on one shared H100.", "rev-vdW-DF2 relaxation of a slab in our DFT code, 11 runs (119 to 121 atoms): 112 to 554 s each on 16 vCPUs (AMD EPYC, Intel Xeon).", "rev-vdW-DF2 single point on a slab in our DFT code, with a search for lower electronic states, 6 runs (119 to 121 atoms): 31 to 1,198 s each on 16 vCPUs (AMD EPYC, Intel Xeon).", "a search for a fragment's poses with the learned potential PET-MAD (110 atoms): 267 s on 16 vCPUs (AMD EPYC).", "a search for a fragment's poses among spectators with the learned potential PET-MAD (121 atoms): 1,061 s on 16 vCPUs (AMD EPYC).", "r²SCAN+rVV10 single point on a slab in our DFT code, with a search for lower electronic states, 3 runs (119 to 121 atoms): 172 to 434 s each on 16 vCPUs (AMD EPYC, Intel Xeon).", "optB88-vdW single point on a slab in our DFT code, with a search for lower electronic states, 3 runs (119 to 121 atoms): 62 to 130 s each on 16 vCPUs (AMD EPYC, Intel Xeon).", "RPBE single point on a slab in our DFT code, with a search for lower electronic states, 3 runs (119 to 121 atoms): 39 to 125 s each on 16 vCPUs (AMD EPYC, Intel Xeon).", "rev-vdW-DF2 force constants of an adsorbate by finite differences in our DFT code (121 atoms): 234 s on 16 vCPUs (AMD EPYC)."]}